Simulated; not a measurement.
{"formula": "CaGeO3", "space_group": "Pnma", "property": "Seebeck coefficient against doping and temperature", "of": {"carriers": "electrons"}, "method": {"name": "Boltzmann equation at a constant relaxation time, on r²SCAN's bands with spin–orbit coupling", "program": "The DFT code and BoltzTraP2 26.3.1"}, "notes": ["BoltzTraP2 interpolated the bands from 179 k-points that symmetry leaves distinct, and misses further points near the edges by about 2 meV.", "Each mass is that of one parabolic band with as many electrons and the same conductivity or Seebeck coefficient.", "The values without an axis are for grains of all orientations side by side.", "While one sign of carrier conducts, the coefficient depends on how the relaxation time changes with energy, and not on its length. The second set of values has scattering in proportion to the density of states, which in doped crystals missed measurements by more, nearly always falling short, and sometimes had the wrong sign.", "The highest power factor is sought among the dopings of 10¹⁷ to 10²¹ per cm³ that give the coefficient the carriers' own sign, and leave the Fermi level within 0.5 eV of the gap.", "Doping only moves the Fermi level in the static crystal's bands, which is crude at 10²¹ per cm³. Phonon drag and polarons are left out, and whether the crystal can be so doped or so heated isn't calculated.", "The remaining notes are on the crystal's structure and ground state.", "A real form can lie above another if it is made at high pressure or temperature. DFT can also misrank two forms, as r²SCAN puts rutile above anatase, and hcp Co above bcc.", "The gap in r²SCAN is typically 20 to 30% too narrow, by our tests."], "caution": "Some of these results are doubtful; see the notes after them.", "structure": {"cell": {"a": 5.285, "b": 7.449, "c": 5.261}, "sites": [["Ca", "4c", 0.035, 0.25, 0.493], ["Ge", "4a", 0, 0, 0], ["O", "4c", 0.4882, 0.25, 0.5676], ["O", "8d", 0.2145, 0.5351, 0.7136]], "relaxed_in": "r²SCAN", "starting_structure": "a calculated one from the Materials Project"}, "values": {"net_doping_per_cm3": [1e+18, 1e+19, 1e+20, 1e+21], "seebeck_coefficient_microvolt_per_K": {"300 K": [-406, -215, -69, null], "600 K": [-496, -300, -126, null], "900 K": [-549, -352, -168, null]}, "seebeck_coefficient_with_scattering_by_density_of_states_microvolt_per_K": {"300 K": [-358, -173, -47, null], "600 K": [-449, -255, -92, null], "900 K": [-502, -306, -128, null]}, "seebeck_coefficient_by_axis_microvolt_per_K": {"a": {"300 K": [-406, -215, -69, null], "600 K": [-495, -299, -125, null], "900 K": [-548, -351, -166, null]}, "b": {"300 K": [-406, -215, -70, null], "600 K": [-496, -300, -126, null], "900 K": [-549, -352, -168, null]}, "c": {"300 K": [-407, -216, -70, null], "600 K": [-498, -302, -127, null], "900 K": [-551, -354, -170, null]}}, "conductivity_over_relaxation_time_1e18_per_ohm_m_s": {"300 K": [0.055, 0.55, 5.4, null], "600 K": [0.055, 0.54, 5.3, null], "900 K": [0.054, 0.54, 5.3, null]}, "conductivity_over_relaxation_time_by_axis_1e18_per_ohm_m_s": {"a": {"300 K": [0.066, 0.65, 6.3, null], "600 K": [0.064, 0.64, 6.2, null], "900 K": [0.063, 0.63, 6.1, null]}, "b": {"300 K": [0.054, 0.54, 5.3, null], "600 K": [0.053, 0.53, 5.2, null], "900 K": [0.052, 0.52, 5.2, null]}, "c": {"300 K": [0.047, 0.47, 4.6, null], "600 K": [0.046, 0.46, 4.6, null], "900 K": [0.046, 0.46, 4.6, null]}}, "fermi_level_above_the_conduction_band_bottom_eV": {"300 K": [-0.06, 0.01, 0.15, null], "600 K": [-0.17, -0.04, 0.14, null], "900 K": [-0.3, -0.12, 0.11, null]}, "conductivity_mass_in_electron_masses": {"300 K": [0.51, 0.51, 0.52, null], "600 K": [0.52, 0.52, 0.53, null], "900 K": [0.52, 0.53, 0.53, null]}, "seebeck_mass_in_electron_masses": {"300 K": [0.51, 0.51, 0.51, null], "600 K": [0.51, 0.51, 0.52, null], "900 K": [0.51, 0.51, 0.52, null]}, "highest_power_factor_over_relaxation_time_1e10_W_per_m_K2_s": {"300 K": 3.0, "600 K": 8.4, "900 K": 15}, "doping_at_that_power_factor_per_cm3": {"300 K": 3e+19, "600 K": 9e+19, "900 K": 2e+20}, "seebeck_coefficient_at_that_power_factor_microvolt_per_K": {"300 K": -132, "600 K": -130, "900 K": -133}, "gap_of_these_bands_eV": 2.88}, "ground_state": {"method": "r²SCAN", "program": "dft", "energy_above_hull_meV_per_atom": 65, "magnetic_order": "none"}, "notes_on_the_results": {"notes": ["The bands have a gap of 2.88 eV, against a gap of 2.88 eV without spin–orbit coupling.", "Within 0.3 eV of their bottom, the conduction bands have minima at Γ (one valley).", "A null Seebeck coefficient at one doping is where the Fermi level would lie over 0.5 eV beyond the gap, which wasn't calculated.", "The remaining notes are on the crystal's structure and ground state.", "The crystal lies 65 meV per atom above another structure of this formula, one from the Materials Project in space group I4_1/a."], "on_the_method": {"known_error": "In our only tests with gaps over 1 eV in r²SCAN, on three oxides and TiCoSb, whose gaps reach 2.2 eV, it fell short of all 14 measured coefficients, typically by a third."}}, "run_times": {"this_property": ["r²SCAN+SOC single point with band energies, 3 runs (20 atoms, 54 k-points): from 16 s (bands at 45 k-points) to 55 s (bands at 135 k-points) on 16 vCPUs (AMD EPYC), summing to 94 s.", "BoltzTraP2, band interpolation and Boltzmann transport (20 atoms, 15 bands, 179 irreducible k-points): 6 s on 4 vCPUs (Intel Xeon).", "BoltzTraP2, band interpolation and search for valleys (20 atoms, 15 bands, 179 irreducible k-points): 2 s on 4 vCPUs (Intel Xeon).", "Together these used 26 vCPU-minutes."]}}